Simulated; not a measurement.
{"title": "P in place of C, by its depth in H-covered 4H-SiC(000-1)", "sort": "surface segregation", "process": "epitaxy on 4H-SiC from the vapour, or its doping, pretreatment or contamination", "equation": "P (deep) + C (shallow) → P (shallow) + C (deep)", "surface": "H-covered 4H-SiC(000-1): the face that ends in C. Each dangling bond bears H.", "series": [{"series": "surface segregation, as its sublattice changes (dopant: P; crystal: 4H-SiC; face: (000-1); cover: H)", "what_changes": "its sublattice", "here": "C sites"}, {"series": "surface segregation, as the dopant changes (its sublattice: C sites; crystal: 4H-SiC; face: (000-1); cover: H)", "what_changes": "the dopant", "here": "P"}, {"series": "surface segregation, as the face changes (dopant: P; its sublattice: C sites; crystal: 4H-SiC; cover: H)", "what_changes": "the face", "here": "(000-1)"}], "method": {"slab": "The slab has 10 atomic layers, and was built at the bulk's r²SCAN+rVV10 lattice constants. Its lowest two layers are held, as is the underside's ending of H. The top's reconstruction and cover were chosen, and weren't tested against others. The dopant was relaxed from the lattice's sites. No other form, such as an interstitial, was searched for. For this record DFT relaxed all but the 36 held atoms of the slab's 144 (Si₆₀PC₅₉H₂₄), in a periodic cell of 10.65 by 10.65 Å at 120° (0.98 nm²) that is 25 Å high. Any DFT that went into making the slab beforehand, as for its lattice constants, was done in our DFT code, another plane-wave PAW code.", "dft": "Plane-wave PAW DFT in VASP 6.6.1, with a cutoff of 500 eV, a 2×2 mesh of k-points shifted from Γ by 0.5 and 0.5 of a step, Gaussian smearing of 0.02 eV and a dipole correction. Each gas is one molecule in a box, at the same cutoff. The PAW datasets are VASP's C_GW_new, H_GW, P_h and Si, whose projectors are applied in real space on slabs. Structures were converged on r²SCAN+rVV10's own forces, to 0.03 eV/Å unless a doubt says otherwise, by our optimiser, in which a learned potential only chooses the next point. Each energy is then a single point from a fresh start, with its total moment held at a whole number. Where a closed shell on a slab had orbitals that polarise easily, or a narrow gap, a start with opposed moments was tried too, and a triplet if that won, if the gap was narrow or, in r²SCAN+rVV10, if one atom had filled and empty levels close together. A molecule with a small gap was tried at other total moments. Other methods began from r²SCAN+rVV10's moments, and on a slab kept an open shell's total. The lowest state is given, and that search can miss a lower one. The values in HSE06-D3(BJ), rev-vdW-DF2 and RPBE are such single points on r²SCAN+rVV10's structures, and not those methods' own minima or saddles. RPBE has no dispersion term, so can put a state that dispersion binds, as it does a large adsorbed molecule, far too high. Short launches in RPBE start each run, seed its spins, and print the charges of r²SCAN+rVV10's orbitals, which they then hold still. Their energies and forces, of which VASP can warn, aren't used.", "search": "Each slab was relaxed by DFT from the built lattice, with no search for rebuilt forms, so a lower form may exist."}, "known_errors": ["This sort of step missed our check against measurements. Against 6 measured segregation enthalpies on Si(001) and Ge(001), r²SCAN+rVV10 was off by 0.29 eV on average (53% of their mean size), and too low in 4. On the same structures the error was 0.30 eV (53%) in HSE06-D3(BJ), 0.26 eV (47%) in rev-vdW-DF2, 0.28 eV (51%) in RPBE. Of 9 differences over 0.3 eV between those cases, r²SCAN+rVV10 had the right sign in 8, and was off by 0.39 eV (72%) on average. The references are all one laboratory's, from growth that may not have reached equilibrium, and no compound was checked. These checks, and any counts of repeated searches, are from calculations in our DFT code, another code. On our DFT code's structures for 81 cases, VASP's barriers and energies differed from that code's by a mean 0.016 eV in r²SCAN+rVV10 (1.4% of their mean size), by 0.009 eV or less in HSE06-D3(BJ) and RPBE (under 1%), and by 0.031 eV in rev-vdW-DF2 (3%). In the 38 quickest of 64 cases that were repeated whole, r²SCAN+rVV10's values differed by a median 0.013 eV (1%). But three of those searches ended with another path or site, and had values up to fourfold, or 1.5 eV, apart.", "In our DFT code, a finer k-mesh moved barriers and reaction energies by under 0.01 eV on average (under 1%), and by 0.17 eV at most.", "Segregation energies can depend more on the k-mesh than that average, where the dopant gives a carrier. A dopant can also give its carrier to the surface's own states, and its energy then needn't have levelled off by the deep reference's layer. Those tests were in our DFT code.", "Energies are electronic ones, extrapolated to no smearing, with no zero-point, thermal or entropy terms and no spin–orbit coupling. They hold for this slab and coverage, and the slab's size wasn't varied for this case."], "doubts": ["Some of these results are doubtful; see the notes after them."], "values": [{"quantity": "segregation energy to the top atomic layer", "definition": "The neutral slab's energy with the P atom there, less that with it in the fifth atomic layer, so it's negative where the shallower site is favoured. There is one P atom to 98 Å² of the face, so neither state is the dilute bulk's. The polytype's hexagonal and cubic sites alternate with depth, so a value may include their difference. In a covered site the P atom starts bonded to that site's H.", "eV": {"r²SCAN+rVV10": -0.84, "HSE06-D3(BJ)": -0.68, "rev-vdW-DF2": -0.65, "RPBE": -0.61}, "agreement": "The slab's 3 methods with dispersion agree on the sign, and span 0.19 eV, or 23% of r²SCAN+rVV10's value. RPBE, without dispersion, has the same sign as r²SCAN+rVV10."}, {"quantity": "segregation energy to the third atomic layer", "definition": "As for the value before, at this site.", "eV": {"r²SCAN+rVV10": -0.17, "HSE06-D3(BJ)": -0.16, "rev-vdW-DF2": -0.19, "RPBE": -0.18}, "agreement": "The slab's 3 methods with dispersion agree on the sign, and span 0.03 eV, or 18% of r²SCAN+rVV10's value. RPBE, without dispersion, has the same sign as r²SCAN+rVV10."}, {"quantity": "segregation energy to the top atomic layer, with that site's H gone to the gas as ½ H₂", "definition": "The energy of the slab with a bare P atom in its top layer and of half a H₂ molecule, less that of the wholly covered slab with the P atom in the fifth atomic layer.", "eV": {"r²SCAN+rVV10": -2.68, "HSE06-D3(BJ)": -2.56, "rev-vdW-DF2": -2.49, "RPBE": -2.53}, "agreement": "The slab's 3 methods with dispersion agree on the sign, and span 0.19 eV, or 7% of r²SCAN+rVV10's value. RPBE, without dispersion, has the same sign as r²SCAN+rVV10."}], "notes": ["HSE06-D3(BJ)'s values, and any that build on them, are less sure for the state “P in the third atomic layer” and the state “P in the fifth atomic layer”, where r²SCAN+rVV10's gap is under 0.3 eV, since exact exchange on so few k-points can open a false gap.", "HSE06-D3(BJ)'s exact exchange is on VASP's coarser grid (PRECFOCK = Fast). "], "states": {"about": "All of these are r²SCAN+rVV10's, unless a key names another method. An atom's number is its place in the cell, and a bonded neighbour is any atom within about 1.3 times the sum of the covalent radii, which at a saddle can be a mere contact. An atom's moment is that within its Voronoi cell. A slab's gap and edges are those of the whole thin slab at its k-points, surface states and underside included, so they aren't the material's own. Those points omit Γ, so they can overstate even the slab's gap, and serve only to compare states. Where a molecule has no bound empty level, its LUMO is a state of its box. The dipole is the whole cell's, and is positive where its positive end is on top. Bader's charges are from VASP's smooth valence density, in basins that critic2 found, and in tests lay up to 0.23 e from those of our DFT code (about 6% of Si's, and 10% of H's). ", "each": [{"state": "P in the top atomic layer", "formula": "Si₆₀PC₅₉H₂₄", "forms_relaxed_by_dft": 1, "bonded_neighbours_Å": {"P6": "H143 1.58, Si16 2.22, Si20 2.22, Si17 2.29"}, "bader_charges_e": {"P6": -1.26}, "moments_muB": {"cell": 1.0, "H143": 0.33, "Si17": 0.23, "P6": 0.22}, "gap_eV": {"r²SCAN+rVV10": 1.31, "HSE06-D3(BJ)": 1.71}, "band_edges_from_the_vacuum_eV": {"r²SCAN+rVV10": {"highest_filled": -3.17, "lowest_empty": -1.87}, "HSE06-D3(BJ)": {"highest_filled": -3.38, "lowest_empty": -1.66}}, "dipole_e_Å": 0.88, "positions_Å": "P6 3.60 3.08 18.81; Si16 4.50 1.45 17.60; Si17 1.69 3.07 17.55; Si20 4.50 4.70 17.60; H143 4.66 3.08 19.98"}, {"state": "P in the third atomic layer", "formula": "Si₆₀PC₅₉H₂₄", "forms_relaxed_by_dft": 1, "bonded_neighbours_Å": {"P28": "Si37 2.16, Si42 2.16, Si40 2.16, Si16 2.20"}, "bader_charges_e": {"P28": -2.01}, "moments_muB": {"cell": 1.0}, "gap_eV": {"r²SCAN+rVV10": 0.0, "HSE06-D3(BJ)": 0.0}, "dipole_e_Å": 1.29, "positions_Å": "Si16 4.43 1.53 17.98; P28 4.43 1.53 15.78; Si37 3.43 -0.21 14.97; Si40 6.44 1.53 14.97; Si42 3.43 3.27 14.97"}, {"state": "P in the fifth atomic layer", "formula": "Si₆₀PC₅₉H₂₄", "forms_relaxed_by_dft": 1, "bonded_neighbours_Å": {"P54": "Si63 2.14, Si68 2.15, Si66 2.15, Si42 2.15"}, "bader_charges_e": {"P54": -2.07}, "moments_muB": {"cell": 1.0}, "gap_eV": {"r²SCAN+rVV10": 0.0, "HSE06-D3(BJ)": 0.0}, "dipole_e_Å": 1.12, "positions_Å": "Si42 3.55 3.07 15.34; P54 3.55 3.07 13.19; Si63 2.54 1.33 12.46; Si66 5.56 3.07 12.46; Si68 2.54 4.82 12.46"}, {"state": "P in the top atomic layer, without that site's H", "formula": "Si₆₀PC₅₉H₂₃", "forms_relaxed_by_dft": 1, "bonded_neighbours_Å": {"P6": "Si16 2.20, Si20 2.20, Si17 2.20"}, "bader_charges_e": {"P6": -1.73}, "gap_eV": {"r²SCAN+rVV10": 3.11, "HSE06-D3(BJ)": 3.69}, "band_edges_from_the_vacuum_eV": {"r²SCAN+rVV10": {"highest_filled": -4.48, "lowest_empty": -1.37}, "HSE06-D3(BJ)": {"highest_filled": -4.87, "lowest_empty": -1.18}}, "dipole_e_Å": 0.92, "positions_Å": "P6 3.55 3.08 18.75; Si16 4.48 1.46 17.58; Si17 1.68 3.07 17.58; Si20 4.48 4.69 17.58"}, {"state": "H₂ in the gas", "formula": "H₂", "bonded_neighbours_Å": {"H1": "H2 0.74"}, "bader_charges_e": {"H1": 0.0}, "homo_lumo_gap_eV": {"r²SCAN+rVV10": 10.86, "HSE06-D3(BJ)": 11.46}}]}, "notes_on_the_results": {"doubts": ["In the state “P in the third atomic layer” and the state “P in the fifth atomic layer” the slab has no gap over its k-points, as where a carrier spreads through it, so its total moment is only the one that was imposed. "]}, "run_times": ["r²SCAN+rVV10 relaxation in VASP, with the learned potential PET-MAD choosing the steps, 4 runs (143 to 144 atoms): 755 to 4,055 s each on 32 vCPUs (AMD EPYC, Intel Xeon).", "r²SCAN+rVV10 single point in VASP, after a rough start in RPBE, 4 runs (143 to 144 atoms): 462 to 947 s each on 32 vCPUs (AMD EPYC).", "r²SCAN+rVV10 relaxation of a molecule in VASP, with the learned potential PET-MAD choosing the steps (2 atoms): 67 s on 8 vCPUs (AMD EPYC).", "r²SCAN+rVV10 single point of a molecule in VASP, after a rough start in RPBE (2 atoms): 107 s on 8 vCPUs (Intel Xeon).", "rev-vdW-DF2 single point in VASP, after a rough start in RPBE, 3 runs (144 atoms): 319 to 677 s each on 32 vCPUs (AMD EPYC).", "RPBE single point in VASP, after a rough start in RPBE, 3 runs (144 atoms): 328 to 473 s each on 32 vCPUs (AMD EPYC).", "HSE06-D3(BJ) single point in VASP, after a rough start in RPBE, 4 runs (143 to 144 atoms): 3,882 to 5,943 s each on 32 vCPUs (AMD EPYC, Intel Xeon).", "rev-vdW-DF2 single point in VASP, after a rough start in RPBE (143 atoms): 561 s on 16 vCPUs (AMD EPYC).", "RPBE single point in VASP, after a rough start in RPBE (143 atoms): 677 s on 16 vCPUs (AMD EPYC).", "rev-vdW-DF2 single point of a molecule in VASP, after a rough start in RPBE (2 atoms): 34 s on 8 vCPUs (AMD EPYC).", "RPBE single point of a molecule in VASP, after a rough start in RPBE (2 atoms): 19 s on 8 vCPUs (AMD EPYC).", "HSE06-D3(BJ) single point of a molecule in VASP, after a rough start in RPBE (2 atoms): 26 s on 8 vCPUs (AMD EPYC)."]}